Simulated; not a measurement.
{"formula": "Yb2Cu2Al", "space_group": "Immm", "property": "orbital make-up of the electronic states", "method": {"name": "r²SCAN, with Löwdin's projections of the states", "program": "our DFT code", "known_error": "In our tests on 61 crystals, our DFT code and VASP agreed within 0.05 eV on a centre and 1 point on a share nine times in ten, but another choice of orbitals often changes a share by 10 to 60% of itself, and typically moves a centre by 0.1 eV, or by 0.3 for an early metal's d and 0.7 for a metal's p."}, "notes": ["Our DFT code projects the states on free atoms' orbitals, made orthogonal by Löwdin's method, and our own script averages over energy, so counts and shares are approximate.", "A shell's centre is the mean energy of the middle 80% of its filled states, over all its element's atoms, and its marks are the means around their 10% and 90% points. Its count includes its share of the bonds, so a formally empty shell has one too.", "Energies are from the Fermi level, and states are counted down to −12 eV, or −17 for Yb 5d and Al 3p. A shell may have gaps between its marks, so its centre is a mean and needn't be a level. Weight in a distant band can pull a mark far out, and the centre too.", "Densities of states are of both spins, and are converged to about 5%, except beside narrow peaks and in dips. Those at the Fermi level are averaged over about 0.1 eV, so beside a steep edge they take in its tail.", "The rest of the states lies in shells that aren't named, such as most elements' outer s, or in no orbital, as between the atoms. Most metals' empty p shells aren't projected on, so their neighbours' counts and shares take in part of that weight.", "The d shell of Yb is wide enough to take in part of the neighbours' states, so its weight in the filled states and at the Fermi level can be too high.", "These states are calculated without spin–orbit coupling, which would split Yb 4f.", "The remaining notes are on the crystal's structure and ground state.", "r²SCAN binds trivalent Yb too weakly, by about 0.6 eV for each Yb atom beyond its usual error, and divalent YbCl₂ by 0.4, in our tests against measurement. It also puts Yb's filled 4f levels too high, which narrows the gap of a compound of divalent Yb or closes it."], "values": {"filled_shells": {"Yb 5d": {"electrons_per_atom": 1.9, "centre_eV": -2.61, "lower_mark_eV": -5.9, "upper_mark_eV": -0.4}, "Yb 4f": {"electrons_per_atom": 13.7, "centre_eV": -0.35, "lower_mark_eV": -0.5, "upper_mark_eV": -0.3}, "Cu 3d": {"electrons_per_atom": 9.7, "centre_eV": -3.34, "lower_mark_eV": -3.9, "upper_mark_eV": -2.6}, "Al 3p": {"electrons_per_atom": 2.5, "centre_eV": -2.26, "lower_mark_eV": -4.9, "upper_mark_eV": -0.4}}, "states_at_the_fermi_level_per_eV_per_atom": 0.85, "mean_states_per_eV_per_atom_in_ranges_from_the_fermi_level": {"−1.5 to 0 eV": 4.13, "−0.3 to 0 eV": null, "0 to 0.3 eV": 0.55, "0 to 1.5 eV": 0.63}, "shares_at_the_fermi_level_percent": {"Yb 4f": 49, "Yb 5d": 22, "Al 3p": 17, "Cu 3d": 4, "the rest": 8}, "states_at_the_fermi_level_per_eV_per_atom_of_its_element": {"Yb 5d": 0.47, "Yb 4f": 1.04, "Cu 3d": 0.09, "Al 3p": 0.71}}, "structure": {"cell": {"a": 4.219, "b": 5.43, "c": 8.583}, "sites": [["Yb", "4i", 0, 0, 0.299], ["Cu", "4g", 0, 0.2673, 0], ["Al", "2b", 0, 0.5, 0.5]], "relaxed_in": "r²SCAN", "starting_structure": "a calculated one from the Alexandria database"}, "ground_state": {"method": "r²SCAN", "program": "our DFT code", "energy_above_hull_meV_per_atom": 0, "magnetic_order": "none"}, "notes_on_the_results": {"notes": ["No mean is given from −0.3 to 0 eV, since so many states lie near the range's far end that the table's steps of 0.05 eV, with a slight error in the Fermi level, could change it by over a tenth.", "Within 1.5 eV of the Fermi level the density of states, per eV and atom and averaged over about 0.1 eV, is highest (23.28) at −0.35 eV. It stays above half of that from −0.47 to −0.23 eV. Within 1.5 eV of the Fermi level it is lowest (0.41) at −1.35 eV."]}, "run_times": {"this_property": ["Our DFT code, r²SCAN single point with density of states (5 atoms, 9×9×9 k-mesh, 17×17×17 k-mesh for the density of states): 36 s on 16 vCPUs (Intel Xeon)."]}}